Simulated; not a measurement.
{"formula": "KBeMnS3", "space_group": "Cmcm", "property": "effective masses", "method": {"name": "r²SCAN without spin–orbit coupling or phonons, as the bare bands' conductivity masses, averaged over each edge's carriers at 300 K", "program": "The DFT code and BoltzTraP2 26.3.1", "known_error": "We have no test on magnets, whose masses depend strongly on the functional."}, "notes": ["A carrier's mass is the harmonic mean over directions.", "The distance to the next band is the least at one k-point, among the states within 0.1 eV of the edge.", "The masses are averaged over magnetic domains.", "The moments are held in their order, which a real crystal may have lost at 300 K. Another order, even of nearly the same energy, can halve or double a heavy mass.", "Values are capped at 50 mₑ. A heavier mass is only rough, and the interpolation's noise can make it far too light.", "The remaining notes are on the crystal's structure and ground state.", "r²SCAN can choose the wrong magnetic order, or give one to a crystal that really has none."], "caution": "Some of these results are doubtful; see the notes after them.", "structure": {"cell": {"a": 3.5, "b": 13.92, "c": 10.023}, "sites": [["K", "4c", 0, 0.2532, 0.25], ["Be", "4c", 0, 0.5218, 0.25], ["Mn", "4a", 0, 0, 0], ["S", "4c", 0, 0.9371, 0.25], ["S", "8f", 0, 0.3952, 0.5705]], "relaxed_in": "r²SCAN", "starting_structure": "a calculated one from the Open Quantum Materials Database"}, "values": {"electron_mass_mₑ": 1.3, "electron_masses_by_direction_mₑ": {"along a": 0.45, "along b": 14, "along c": 45}, "electron_density_of_states_mass_mₑ": 5.8, "effective_density_of_conduction_states_at_300_K_per_cm3": 3.5e+20, "distance_to_the_next_conduction_band_of_its_spin_eV": 0.0, "hole_mass_mₑ": 1.4, "hole_masses_by_direction_mₑ": {"along c": 0.67, "along a": 1.6, "along b": "over 50"}, "hole_density_of_states_mass_mₑ": 4.9, "effective_density_of_valence_states_at_300_K_per_cm3": 2.7e+20, "distance_to_the_next_valence_band_of_its_spin_eV": 0.0}, "ground_state": {"method": "r²SCAN", "program": "dft", "energy_above_hull_meV_per_atom": 13, "magnetic_order": "antiferromagnetic"}, "notes_on_the_results": {"notes": ["Holes: 0.67 mₑ along c, 1.57 along a and 87 along b, with a harmonic mean of 1.40. Their density-of-states mass, with all bands and valleys, is 4.92 mₑ. Two bands of one spin meet at the edge, to within 5 meV.", "The gap of these bands, 0.45 eV, is well under HSE06's, 1.22, but HSE06 can overstate the gaps of such compounds, so either may be the nearer.", "The real crystal may be a metal, without these band edges.", "The magnetic cell is twice as large as the crystal's primitive cell. That folds the bands, so the next band can be the same one, brought from another wavevector.", "The remaining notes are on the crystal's structure and ground state.", "Without a U, the gap in r²SCAN of a compound with moments on an open d shell can be several times too narrow."]}, "run_times": {"this_property": ["r²SCAN single point with band energies, 7 runs (24 atoms, 96 k-points, spin-polarised): from 23 s (bands at 2 k-points) to 2.4 min (bands at 320 k-points) on 16 vCPUs (Intel Xeon), summing to 8.8 min.", "BoltzTraP2, band interpolation and Boltzmann transport (24 atoms, 8 bands, 778 irreducible k-points): 21 s on 4 vCPUs (Intel Xeon).", "Together these used 2.4 vCPU-hours."]}}